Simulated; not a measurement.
{"formula": "BaGeO3", "space_group": "C2/c", "property": "point defect", "of": {"defect": "K on Ba's site", "site": ["Ba", "4c", 0.25, 0.25, 0]}, "method": {"name": "HSE06 supercell at one k-point, with the atoms held where r²SCAN left them after a search in PBEsol, and corrected for its size", "program": "VASP 6.6.1, with our DFT code for the band gap and the permittivities, and pydefect 0.10.1 for the correction", "known_error": "Only two deep acceptors' levels were checked, which were 0.06 and 0.13 eV deeper than measured; it binds localised holes less deeply than our study in r²SCAN, by up to 2 eV in the widest gaps."}, "notes": ["Charges from +1 to −1 were calculated, in a supercell of 90 atoms whose images lie 11.7 Å apart. There, at one mean-value k-point, away from Γ, VASP relaxed eleven defect structures with PBEsol, and then, with r²SCAN, the best at each charge that the defect held. A relaxation stops, often at its first step in the second functional, once it is predicted to gain under 4 meV more in the first or 8 meV in the second, and that gain is counted. One that runs out of steps may have up to 50 meV left. The size correction (after Kumagai and Oba) uses a static permittivity of 7.2 to 8.8 by axis. Of two sites it is on the one that is lowest at a charge of −1, by 0.01 eV in PBEsol. Its other charges were started only there, and on another site its levels may differ.", "Only the nearest neighbours are listed, so longer bonds may be left out.", "The remaining notes are on the crystal's structure and ground state.", "The gap in r²SCAN is typically 20 to 30% too narrow, by our tests."], "caution": "Some of these results are doubtful; see the notes after them.", "structure": {"cell": {"a": 13.221, "b": 7.651, "c": 11.681, "beta": 111.69}, "sites": [["Ba", "4c", 0.25, 0.25, 0], ["Ba", "8f", 0.0869, 0.2404, 0.4993], ["Ge", "4e", 0, 0.8319, 0.25], ["Ge", "8f", 0.1243, 0.4577, 0.2468], ["O", "4e", 0, 0.3635, 0.25], ["O", "8f", 0.0479, 0.069, 0.8919], ["O", "8f", 0.1093, 0.3078, 0.7484], ["O", "8f", 0.1253, 0.409, 0.1037], ["O", "8f", 0.2212, 0.4085, 0.3885]], "relaxed_in": "r²SCAN", "starting_structure": "a calculated one from the Alexandria database"}, "values": {"host_band_gap_eV": 5.42, "stable_charges": [0, -1], "further_charges_may_be_stable": true, "transition_levels": [{"charges": "0/-1", "above_valence_band_eV": 0.75, "below_conduction_band_eV": 4.66}]}, "ground_state": {"method": "r²SCAN", "program": "our DFT code", "energy_above_hull_meV_per_atom": 0, "magnetic_order": "none"}, "notes_on_the_results": {"notes": ["VASP then ran HSE06 on two of the defect's structures and on the perfect cell, with the atoms held. Those are the states that were stable in r²SCAN or might become so, and the hybrid hasn't tested any other charge. The valence-band top is the perfect cell's highest level, moved by r²SCAN's step from its k-point to the true top, and the gap of 5.4 eV is HSE06's by our DFT code.", "As the Fermi level rises through the gap, the defect's charge goes from 0 to −1. (0/−1) lies 0.75 eV above the valence-band top and 4.66 eV below the conduction-band bottom. No positive state was found to be stable in the gap (but no starting structure put a second hole into the first one's distortion).", "Counting from the valence-band top, the study from r²SCAN's energies, in the same gap, has (0/−1) at 1.52 eV. That study's energy at a charge of 0 isn't plain r²SCAN's, whose self-interaction tends to spread a carrier. The trapped hole's energy is taken from its orbital, as calculated in the same structure without that carrier.", "At a charge of −1, it has 8 O at 2.72 to 3.06 Å, where Ba had 8 O at 2.67 to 2.88 Å. At a charge of 0, with one unpaired electron and 87% of the atoms' spin on one O, it has 8 O at 2.60 to 3.03 Å, where Ba had 8 O at 2.67 to 2.88 Å.", "With self-interaction taken out, the study in r²SCAN traps a hole 1.52 eV from the valence-band top, at a charge of 0. Methods can differ by half an eV or more on such a carrier, even on one structure.", "HSE06 often makes so wide a gap too narrow, by a few tenths of an eV or, in the widest, by over 2 eV, so levels may lie further from one edge or both than is given, and one just inside the true gap may be missed."]}, "run_times": {"this_property": ["Our DFT code, r²SCAN single point (30 atoms, 18 k-points): 13 s on 4 vCPUs (AMD EPYC).", "Our DFT code, HSE06 single point with band energies (30 atoms, 15 k-points, bands at 1 k-point): 3.1 min on 16 vCPUs (AMD EPYC).", "Our DFT code, r²SCAN single point with band energies (30 atoms, 42 k-points, bands at 4 k-points): 9 s on 16 vCPUs (AMD EPYC).", "Our DFT code, r²SCAN DFPT Γ-point phonons, permittivity and Born charges with their ground state (30 atoms, 18 k-points, further k-points of its own for the field's response): 1.8 min on 16 vCPUs (AMD EPYC).", "pydefect, finite-size charge corrections, 18 runs: 2 to 3 s each on 4 vCPUs (AMD EPYC), summing to 45 s.", "Its runs, timed or not, include those on the perfect crystal, and the semilocal search for the defect's structures."]}}